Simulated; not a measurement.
{"formula": "AmZrO3", "space_group": "Pnma", "property": "orbital make-up of the electronic states", "method": {"name": "r²SCAN, with Löwdin's projections of the states", "program": "our DFT code", "known_error": "In our tests on 61 crystals, our DFT code and VASP agreed within 0.05 eV on a centre and 1 point on a share nine times in ten, but another choice of orbitals often changes a share by 10 to 60% of itself, and typically moves a centre by 0.1 eV, or by 0.3 for an early metal's d and 0.7 for a metal's p."}, "notes": ["Our DFT code projects the states on free atoms' orbitals, made orthogonal by Löwdin's method, and our own script averages over energy, so counts and shares are approximate.", "A shell's centre is the mean energy of the middle 80% of its filled states, over all its element's atoms, and its marks are the means around their 10% and 90% points. Its count includes its share of the bonds, so a formally empty shell has one too.", "What a shell has below the lowest energy that is counted, as in the 2s bands of N, O and F, is left out, so its count can be short.", "Energies are from the valence-band top, and states are counted down to −12 eV. A shell may have gaps between its marks, so its centre is a mean and needn't be a level. Weight in a distant band can pull a mark far out, and the centre too.", "In reality the 5f states of Am are much changed by spin–orbit coupling and by correlation, which are left out, so their figures are only a rough guide.", "The shares of the highest filled and the lowest empty state are means over any states that are degenerate with them. Those within 0.3 eV can differ, since a flatter band nearby can outweigh that state.", "The rest of the states lies in shells that aren't named, such as most elements' outer s, or in no orbital, as between the atoms. Most metals' empty p shells aren't projected on, so their neighbours' counts and shares take in part of that weight.", "The d shell of Am is wide enough to take in part of the neighbours' states, so its weight in the filled states can be too high.", "The remaining notes are on the crystal's structure and ground state.", "Nearly all the compounds of Am from which the hull is built are copies of like elements' compounds, so a missing competing phase is likelier than usual.", "A partly filled 5f shell has several states in r²SCAN, and a calculation can end in one that is up to 0.1 eV per atom above the lowest, with another gap and another ranking of the magnetic orders. In our tests against measurement, r²SCAN bound trivalent americium too weakly, by about 0.8 eV for each Am atom, and tetravalent by 0.4. So it can make americium divalent where it really isn't.", "The ground state's moments on americium are the spins alone, without the orbital moments that spin–orbit coupling brings. In trivalent americium, the usual kind, the orbital moment cancels the spin, so americium may really have no moment.", "r²SCAN puts the filled 5f levels of americium too high and the empty ones too low, so the real gap may be much wider than r²SCAN's, as it was by 1.5 to 2 eV in our tests of three dioxides.", "The ground state's two gaps alone don't show whether spin–orbit coupling has inverted the bands.", "With spin–orbit coupling a gap in r²SCAN is usually too narrow, unless the bands are inverted, so it needn't be nearer the real one than the gap without.", "r²SCAN can choose the wrong magnetic order, or give one to a crystal that really has none."], "structure": {"cell": {"a": 5.858, "b": 8.18, "c": 5.76}, "sites": [["Am", "4c", 0.0454, 0.25, 0.4855], ["Zr", "4a", 0, 0, 0], ["O", "4c", 0.4768, 0.25, 0.592], ["O", "8d", 0.2131, 0.5497, 0.712]], "relaxed_in": "r²SCAN", "starting_structure": "a guess, made by putting other elements into another crystal's structure, with its cell estimated from like compounds, by learned potentials and a fit to DFT's volumes"}, "values": {"filled_shells": {"Am 6d": {"electrons_per_atom": 1.0, "centre_eV": -5.81, "lower_mark_eV": -7.2, "upper_mark_eV": -3.0}, "Am 5f": {"electrons_per_atom": 6.8, "centre_eV": -0.23, "lower_mark_eV": -0.7, "upper_mark_eV": -0.1}, "Zr 4d": {"electrons_per_atom": 1.8, "centre_eV": -6.34, "lower_mark_eV": -7.4, "upper_mark_eV": -2.7}, "O 2p": {"electrons_per_atom": 4.9, "centre_eV": -5.54, "lower_mark_eV": -7.1, "upper_mark_eV": -4.4}}, "shares_within_0.3_eV_of_the_valence_band_top_percent": {"Am 5f": 95, "O 2p": 2, "Zr 4d": 1, "Am 6d": 1, "the rest": 1}, "shares_within_0.3_eV_of_the_conduction_band_bottom_percent": {"Zr 4d": 74, "Am 5f": 12, "Am 6d": 8, "O 2p": 4, "the rest": 2}, "shares_of_the_highest_filled_state_percent": {"Am 5f": 91, "O 2p": 5, "Am 6d": 2, "the rest": 1}, "shares_of_the_lowest_empty_state_percent": {"Zr 4d": 77, "Am 5f": 11, "Am 6d": 8, "O 2p": 2, "the rest": 2}}, "ground_state": {"method": "r²SCAN", "program": "our DFT code", "energy_above_hull_meV_per_atom": 0, "magnetic_order": "antiferromagnetic"}, "run_times": {"this_property": ["Our DFT code, r²SCAN single point with density of states (20 atoms, 100 k-points, 700-point k-mesh for the density of states, spin-polarised): 2.0 min on 16 vCPUs (AMD EPYC)."]}}